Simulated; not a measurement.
{"formula": "CuZn2AsO6", "space_group": "C2/c", "property": "elastic stiffness", "method": {"name": "r²SCAN, from the stresses under strains of about 1% with the atoms relaxed, at 0 K", "program": "dft", "known_error": "In our tests of r²SCAN on semiconductors and insulators without moments, the bulk modulus was typically 6% from the measured one (167 crystals), and the shear modulus 4%, mostly too high (57)."}, "notes": ["The constants are the independent ones, in Voigt's notation, with x along a and y in the plane of a and b.", "The first three moduli are a polycrystal's, as Hill's means of Reuss's and Voigt's bounds, and they give the sound speeds and the Debye temperature. The hydrostatic bulk modulus is a single crystal's, in the limit of zero pressure. The minimum conductivity is Cahill's estimate of what vibrations alone would carry in the same solid fully disordered, at high temperature, and isn't the crystal's.", "An elastically stable crystal can still have unstable vibrations.", "The remaining notes are on the crystal's structure and ground state.", "The gap of an oxide of Zn, Cd, In or tetravalent Sn in r²SCAN is often half the real one."], "caution": "Some of these results are doubtful; see the notes after them.", "structure": {"cell": {"a": 9.384, "b": 8.365, "c": 5.327, "beta": 92.25}, "sites": [["Cu", "4e", 0, 0.0856, 0.25], ["Zn", "8f", 0.1814, 0.4002, 0.2879], ["As", "4e", 0, 0.7456, 0.25], ["O", "8f", 0.0942, 0.2402, 0.0693], ["O", "8f", 0.1113, 0.0844, 0.6441], ["O", "8f", 0.1281, 0.3919, 0.6427]], "relaxed_in": "r²SCAN", "starting_structure": "a calculated one from the Alexandria database"}, "values": {"bulk_modulus_GPa": 166, "shear_modulus_GPa": 55.2, "young_modulus_GPa": 149, "poisson_ratio": 0.35, "elastically_stable": true, "elastic_constants_GPa": {"C11": 243, "C12": 113, "C13": 99.5, "C22": 329, "C23": 119, "C33": 281, "C44": 83.6, "C55": 39.9, "C66": 23.4, "C15": 5.5, "C25": 22.0, "C35": -6.4, "C46": 9.5}, "density_g_per_cm3": 5.81, "hydrostatic_bulk_modulus_GPa": 164, "bulk_modulus_bounds_GPa": [164, 169], "shear_modulus_bounds_GPa": [46.3, 64.2], "universal_anisotropy_index": 2.0, "bulk_over_shear_modulus": 3.01, "young_moduli_along_x_y_z_GPa": [190, 242, 216], "linear_compressibilities_along_x_y_z_per_TPa": [2.63, 1.47, 1.98], "longitudinal_sound_speed_km_per_s": 6.43, "transverse_sound_speed_km_per_s": 3.08, "mean_sound_speed_km_per_s": 3.47, "debye_temperature_K": 472, "minimum_lattice_thermal_conductivity_W_per_m_K": 1.5}, "ground_state": {"method": "r²SCAN", "program": "dft", "energy_above_hull_meV_per_atom": 49, "magnetic_order": "none"}, "notes_on_the_results": {"notes": ["The crystal is so anisotropic that its polycrystal's shear modulus, and what follows from that, is only a rough guide."]}, "run_times": {"this_property": ["r²SCAN relaxation in a fixed cell for the elastic constants, 9 runs (20 atoms, 250 k-points): from 16 s (1 step) to 64 s (5 steps) on 16 vCPUs, summing to 6.2 min.", "r²SCAN single point for the elastic constants (20 atoms, 250 k-points): 16 s on 16 vCPUs (AMD EPYC).", "Together these used 1.7 vCPU-hours."]}}